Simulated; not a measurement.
{"step": "CH3CHC(C)O* → CH2CHC(C)O* + H*", "face": "Mo(321)", "about": "Part of a network of reactions for the thermal atomic layer deposition of Mo on itself. The slab was cut from the crystal at rev-vdW-DF2's lattice (a = 3.149 Å), and is 8.2 Å thick, with its lowest 45% of atoms held. It has narrow (110) terraces, between close-packed steps. In rev-vdW-DF2's tests of this slab with Cl, CO and an adatom, a finer k-mesh than the energies' moved an energy of adsorption by up to 0.02 eV (0.9%), a wider cell (where the site was the same) by 0.010 eV (0.5%), and more held layers by 0.007 eV (0.4%), where the percentages are of those energies' mean size.", "method": "Plane-wave PAW DFT in our DFT code. rev-vdW-DF2 made the structures and vibrations, from starts that learned potentials proposed, and r²SCAN+rVV10, optB88-vdW and RPBE are single points on those structures. optB88-vdW is close kin to rev-vdW-DF2, so their agreement shows little, and RPBE has no dispersion, so it binds large fragments too weakly. A star marks what is adsorbed. Each fragment is alone in its cell on a clean face, where a film that grows is crowded and rough. Energies are electronic, with no zero-point energy unless they say so. The slab is Mo66, with its lowest 30 atoms held, in a cell of 1.11 nm² by 25 Å, with a dipole correction. Its k-mesh is 2×2 shifted for structures and 3×3 for energies, which are extrapolated from a Gaussian smearing of 0.2 eV. Each energy had a search for lower electronic states. rev-vdW-DF2's also tested for a magnet, and the other methods have spin only where it found one. Wavenumbers are with the slab held still, so by the reduced mass the stretch of a bond to one of its atoms is too low, by up to about half where that atom is much the lighter. Reactants and products are each at their lowest found, and apart, from runs that aren't among those timed here. Atoms count as bonded within 1.22 times the sum of their covalent radii plus 0.1 Å, and hollows of different stacking aren't told apart.", "search": "The learned potential PET-MAD began 18 scans and 40 guesses with the bonds half made, and refined the lowest, which it also tried at 24 other places. Another learned potential climbed from 32 copies of the lowest tops. DFT tried 4 of the lowest paths, and a lower one may exist. Moves between sites and conformers are taken to be faster than the step. One calculator jumped between all these structures, which is the likely cause of any warning on its trajectory's energy.", "known_errors": ["Against 15 barriers of small molecules on Ru, Rh, Ir and NiAl, derived from measurements (three are those of functionals that match molecular beams, one of them RPBE), the mean absolute error was 0.41 eV (46% of the mean size) in rev-vdW-DF2, 0.50 (55%) in r²SCAN+rVV10, 0.35 (39%) in optB88-vdW and 0.16 (18%) in RPBE. On average rev-vdW-DF2 put the 7 from the gas 0.56 eV (77%) too low, the 5 splittings on the surface 0.29 eV (31%) too low and the 3 recombinations 0.28 eV (22%) too high. In rev-vdW-DF2, 29 differences between them of over 0.2 eV (0.87 on average) were 58% off, and 86% had the right sign. So rev-vdW-DF2 missed our pass mark (0.2 eV and 25%, with differences under 50% off and 85% right in sign). RPBE met it. Trends between faces are barely tested. No measured case had a halogen, a precursor or a large ligand, or was on Mo or a silicide.", "A random 162 steps were searched again on PET-MAD alone, about three times as hard and from another seed. In rev-vdW-DF2 its top was over 0.1 eV lower (about 14% of a typical barrier) in 24, and that much higher in 11. Only 10 of the lower ones were converged saddles that lead to the products, and those were at most 0.5 eV lower.", "As a test of the program alone, VASP made r²SCAN+rVV10 single points on the same structures for 1099 steps of smaller fragments without spin. Its barriers differed from our DFT code's by a mean 0.004 eV (0.6% of their mean size), and by at most 0.03."], "outcome": "The top is a saddle that was converged on DFT's forces, with a negative curvature along its mode. DFT relaxations from its two sides gave the structures before and after it. Those could stop at 0.05 eV/Å, so either may be a shelf and no true minimum.", "top_above_the_reactants_eV": {"rev-vdW-DF2": 0.38, "r²SCAN+rVV10": 0.39, "optB88-vdW": 0.45, "RPBE": 0.48, "range": "0.10 eV, 24% of their mean size (0.07 eV without RPBE)"}, "reaction_energy_eV": {"rev-vdW-DF2": -0.74, "r²SCAN+rVV10": -0.86, "optB88-vdW": -0.71, "RPBE": -0.76, "range": "0.15 eV, 20% of their mean size (0.15 eV without RPBE)", "signs": "agree"}, "rates": {"about": "By transition-state theory, at kT/h over the highest in free energy of the top and the two sides, with no tunnelling, diffusion or count of equivalent paths. Where two fragments meet, a constant is per site, and is to be multiplied by both coverages. The adsorbate's atoms vibrate harmonically on a rigid slab, with imaginary modes and those under 50 cm⁻¹ raised to that, which understates the entropy of what is loosely bound.", "°C": [200, 300, 400], "forward": {"rev-vdW-DF2_zero_point_change_to_the_top_eV": -0.15, "rev-vdW-DF2_prefactor_over_the_top_at_300_°C_per_s": "7.3e+12", "log10_rate_constant_per_s": {"rev-vdW-DF2": [10.4, 10.9, 11.2], "r²SCAN+rVV10": [10.3, 10.8, 11.1], "optB88-vdW": [9.6, 10.2, 10.7], "RPBE": [9.3, 10.0, 10.5], "range": [1.1, 0.9, 0.7], "range_without_RPBE": [0.8, 0.7, 0.5]}}, "backward": {"rev-vdW-DF2_zero_point_change_to_the_top_eV": -0.03, "rev-vdW-DF2_prefactor_over_the_top_at_300_°C_per_s": "1.0e+13", "log10_rate_constant_per_s": {"rev-vdW-DF2": [1.4, 3.5, 4.9], "r²SCAN+rVV10": [0.0, 2.3, 3.9], "optB88-vdW": [1.0, 3.1, 4.6], "RPBE": [0.1, 2.4, 4.0], "range": [1.4, 1.2, 1.0], "range_without_RPBE": [1.4, 1.2, 1.0]}}}, "in_rev-vdW-DF2": {"apart": {"CH3CHC(C)O*": "C to 3 Mo; C to 2 Mo; O to 1 Mo; C to 1 Mo (×2); H to 1 Mo", "CH2CHC(C)O*": "C to 4 Mo; C to 1 Mo (×2); O to 1 Mo; C to 2 Mo", "H*": "H to 2 Mo"}, "along_the_path": {"before": {"eV_against_the_top_on_the_structures_mesh": -0.23, "parting_C6–H7_Å": 1.17, "bonded": "C to 4 Mo; C to 1 Mo (×2); O to 1 Mo; C to 2 Mo; H to 1 Mo"}, "top": {"eV_against_the_top_on_the_structures_mesh": 0.0, "parting_C6–H7_Å": 1.59, "bonded": "C to 4 Mo; C to 1 Mo (×2); O to 1 Mo; C to 2 Mo; H to 1 Mo"}, "after": {"eV_against_the_top_on_the_structures_mesh": -0.45, "parting_C6–H7_Å": 2.69, "bonded": "C to 4 Mo; C to 1 Mo (×2); O to 1 Mo; C to 2 Mo; H to 3 Mo"}}, "at_the_top": {"bonds_to_the_slab_Å": {"C1–Mo(s)": [2.15, 2.15, 2.22, 2.36], "C2–Mo(s)": [2.52], "O3–Mo(s)": [2.06], "C4–Mo(s)": [2.24, 2.54], "C6–Mo(s)": [2.34], "H7–Mo(s)": [1.81]}, "own_bonds_Å": {"C1–C2": 1.43, "C2–O3": 1.34, "C2–C4": 1.47, "C4–H5": 1.12, "C4–C6": 1.45, "C6–H8": 1.09, "C6–H9": 1.09}, "bader_charge_e": -1.95, "bader_charges_e": {"C1": -0.92, "C2": 0.55, "O3": -1.1, "C4": -0.27, "H5": 0.01, "C6": -0.13, "H7": -0.21, "H8": 0.05, "H9": 0.07}, "work_function_eV": {"clean": 4.45, "with_it": 4.2}, "d_band_centre_of_the_bonded_atoms_when_clean_eV": -0.2, "largest_move_of_a_slab_atom_Å": 0.26, "wavenumbers_cm-1": "822i 122 181 239 261 281 350 385 436 464 523 553 617 794 831 887 1003 1069 1151 1162 1208 1306 1397 1648 2755 3014 3095", "structure_Å": "C1 0.00 0.00 0.12; C2 -0.92 0.67 0.99; O3 -0.83 2.00 1.20; C4 -1.85 -0.17 1.76; H5 -1.42 -1.11 2.19; C6 -3.02 0.40 2.41; H7 -4.31 0.66 1.53; H8 -3.51 -0.21 3.17; H9 -2.95 1.46 2.66; Mo(s) -1.38 0.64 -1.49; Mo(s) 0.69 -1.28 -1.45; Mo(s) 1.60 1.18 -0.72; Mo(s) -1.30 -1.97 0.04; Mo(s) -0.48 3.11 -0.49; Mo(s) -3.43 -0.16 0.17"}}, "run_times": ["a search for a fragment's poses with the learned potential PET-MAD (75 atoms): 526 s on 16 vCPUs (AMD EPYC).", "a search for a step's saddles with the learned potential PET-MAD (75 atoms): 1,161 s on 16 vCPUs (Intel Xeon).", "rev-vdW-DF2 search for a saddle and its ends in our DFT code, with the learned potential PET-MAD choosing the steps, 2 runs (75 atoms): 311 to 1,608 s each on 16 vCPUs (AMD EPYC, Intel Xeon).", "rev-vdW-DF2 relaxation of a slab in our DFT code (66 atoms): 29 s on 16 vCPUs (AMD EPYC).", "rev-vdW-DF2 single point on a slab in our DFT code, with a search for lower electronic states, 3 runs (66 to 75 atoms): 16 to 949 s each on 16 vCPUs (AMD EPYC, Intel Xeon).", "r²SCAN+rVV10 single point on a slab in our DFT code, with a search for lower electronic states, 2 runs (66 to 75 atoms): 117 to 192 s each on 16 vCPUs (AMD EPYC).", "optB88-vdW single point on a slab in our DFT code, with a search for lower electronic states, 2 runs (66 to 75 atoms): 36 to 94 s each on 16 vCPUs (AMD EPYC, Intel Xeon).", "RPBE single point on a slab in our DFT code, with a search for lower electronic states, 2 runs (66 to 75 atoms): 34 to 65 s each on 16 vCPUs (AMD EPYC, Intel Xeon).", "searches for saddles and their ends with a learned potential, and not DFT (75 atoms): 19 s on one shared H100.", "rev-vdW-DF2 force constants of an adsorbate by finite differences in our DFT code, 2 runs (75 atoms): 379 to 944 s each on 16 vCPUs (AMD EPYC, Intel Xeon)."]}